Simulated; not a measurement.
{"title": "the dangling bond of (*Si)₃Si• taking F from FNO, on Si(111), with one F on each top Si atom", "sort": "a dangling bond's halogenation", "process": "chemical etching, by neutral molecules or atoms in a vacuum, with no ions, light or solvent", "equation": "(*Si)₃Si• + FNO(g) → (*Si)₃SiF + NO(g)", "notation": "A star marks an atom that is bound to the rest of the solid, a dot a dangling bond, and (g) one molecule or atom in the gas.", "surface": "Si(111), with one F on each top Si atom. On the reacting Si atom, F was taken off, which leaves a dangling bond.", "molecules": ["FNO, nitrosyl fluoride"], "series": [{"series": "A dangling bond takes a halogen from a molecule (the surface: Si(111), with one F on each top Si atom; the site: 1; the atom's end groups: none; the atom's bonds to the solid: 3)", "what_changes": "the etchant", "here": "FNO"}, {"series": "A dangling bond takes a halogen from a molecule (the etchant: FNO; the atom's end groups: none; the atom's bonds to the solid: 3)", "what_changes": "the surface and its site", "here": "Si(111), with one F on each top Si atom; site 1; (*Si)₃Si"}], "method": {"slab": "The slab was cut from the bulk crystal, with 3 bilayers and an H-capped back. The lowest bilayer and its H are held. For this record DFT relaxed all but the 27 held atoms of the slab's 71 (Si₅₄H₉F₈), in a periodic cell of 11.53 by 11.53 Å at 120° (1.15 nm²) that is 25 Å high.", "dft": "Plane-wave PAW DFT, with a cutoff of 570 eV (around which the plane waves fade out), a 2×2 mesh of k-points shifted from Γ by 0.5 and 0.5 of a step, Gaussian smearing of 0.01 eV and a dipole correction. Each gas is one molecule in a box, at the same cutoff. Structures were converged on r²SCAN+rVV10's own forces, to 0.03 eV/Å unless a doubt says otherwise, by our optimiser, in which a learned potential only chooses the next point. Each energy is then a single point with a search for lower electronic states, magnetic ones included. The values in HSE06-D3(BJ), rev-vdW-DF2 and RPBE are such single points on r²SCAN+rVV10's structures, and not those methods' own minima or saddles. RPBE has no dispersion term, so can put a state that dispersion binds, as it does a large adsorbed molecule, far too high.", "search": "Paths were searched with the potential PET-MAD (PET-MAD-S 1.6, learned from r²SCAN without spin), with D3(BJ) added. From 1 choice of reacting atoms it relaxed 80 poses with the bonds half made, tried to climb from 16 of them to saddles, and drove the bonds from 10 other starts, and found 10 paths, repeats included. One of the lowest paths was then tried in DFT. A lower path, or another reaction altogether, may exist. Any barrier between the gas and the path's start wasn't searched for in DFT. Beside those counts, a second search from 40 new starts, with another learned potential, offered DFT no further path. The lowest product was also sought by a second search, from new starts.", "clusters": "A value “on a cluster” is the slab's in HSE06-D3(BJ), plus the named method's less HSE06-D3(BJ)'s on H9FNOSi4, which is cut from each structure around the reacting atoms, with H on its 9 cut bonds. A gas is its own cluster. Those runs are the DFT code's, all-electron and scalar-relativistic, with the functionals in x2c-TZVPPall with added diffuse functions, and with no counterpoise correction. CCSD(T) is on restricted Hartree–Fock orbitals, with a frozen core and frozen natural orbitals, in x2c-TZVPPall, and MP2 adds the step to x2c-QZVPPall with diffuse functions, without extrapolating. Whatever the cluster leaves out, such as most of a molecule's binding by dispersion, stays the hybrid's. As a test of the cut, the change from r²SCAN+rVV10 to HSE06-D3(BJ) in the reaction energy differs by 0.08 eV between cluster and slab, or 3% of that value.", "zero_point_terms": "They are harmonic, from the vibrations of 7 atoms at and around the reacting bonds, with all the others held.", "warnings": "The optimiser's points go through the program's interface for dynamics, which can warn of a trajectory's energy whenever the search jumps to an unrelated structure. A real change of electronic state at a given structure shows against its single point, and is then listed as a doubt."}, "known_errors": ["For five abstractions of H from silanes and germane by H or Br atoms in the gas, whose measured activation energies are 0.03 to 0.22 eV, r²SCAN+rVV10 and HSE06-D3(BJ) gave no barrier, and CCSD(T) on r²SCAN+rVV10's paths was 67% too low, so all missed our mark.", "In a random 44 steps with a whole barrier, a harder search from another seed moved that by a mean 0.04 eV (3%), and lowered no highest saddle by over 0.05 eV, but in two it found only a barrier 0.3 or 0.5 eV (5 or 48%) higher. Of eight with a partial or stray path, it lowered one by 1.05 eV (75% of those barriers' mean). Of 11 with no barrier, it gave a saddle in one. ", "Energies are electronic ones, extrapolated to no smearing, with no zero-point, thermal or entropy terms and no spin–orbit coupling. They hold for this slab and coverage, and the slab's size wasn't varied for this case."], "doubts": ["Semilocal DFT spreads an unpaired electron too widely, which usually lowers a radical's barriers, and can remove them.", "The full, ordered layer is an idealised ending."], "reacting_bonds": {"mechanism_searched": "The reacting Si atom takes F from the molecule, whose rest leaves as a radical.", "site_and_mechanism": "directly", "bonds_to_form": ["Si46–F72"], "bonds_to_break": ["F72–N73"]}, "outcome": "No barrier was found along this path. DFT followed it downhill to the reacted state. It starts 0.18 eV below the reactants apart, with the gas's nearest atom 3.2 Å from one of the surface's. The step's largest rise is from the path's end to the products apart.", "values": [{"quantity": "barrier from the path's start to its end", "definition": "No saddle was found, in r²SCAN+rVV10. The other methods didn't test that.", "eV": {"r²SCAN+rVV10": 0.0}}, {"quantity": "largest rise", "definition": "Each method's own largest rise from one state to a later one, between the reactants and the products, among the states that it calculated. In r²SCAN+rVV10 it's from the path's end to the products apart.", "eV": {"r²SCAN+rVV10": 0.13, "CCSD(T) on a cluster": 0.08, "HSE06-D3(BJ)": 0.1, "rev-vdW-DF2": 0.15, "RPBE": 0.0, "ωB97M-V on a cluster": 0.09}, "agreement": "The slab's 3 methods with dispersion span 0.05 eV, or 38% of r²SCAN+rVV10's value.", "zero_point_term_to_add_eV": {"r²SCAN+rVV10": -0.01}}, {"quantity": "reaction energy", "definition": "The energy of the products apart less that of the reactants apart. It's negative where the step releases energy. The surface after was relaxed from this path's end, and may not be in its lowest form.", "eV": {"r²SCAN+rVV10": -2.8, "CCSD(T) on a cluster": -3.16, "HSE06-D3(BJ)": -2.89, "rev-vdW-DF2": -2.52, "RPBE": -2.41, "ωB97M-V on a cluster": -3.13}, "agreement": "The slab's 3 methods with dispersion agree on the sign, and span 0.37 eV, or 13% of r²SCAN+rVV10's value. RPBE, without dispersion, has the same sign as r²SCAN+rVV10.", "zero_point_term_to_add_eV": {"r²SCAN+rVV10": 0.0}}, {"quantity": "reaction energy before anything leaves", "definition": "The energy of the path's end less that of the reactants apart.", "eV": {"r²SCAN+rVV10": -2.93, "CCSD(T) on a cluster": -3.24, "HSE06-D3(BJ)": -2.98, "rev-vdW-DF2": -2.67, "RPBE": -2.39, "ωB97M-V on a cluster": -3.22}, "agreement": "The slab's 3 methods with dispersion agree on the sign, and span 0.31 eV, or 11% of r²SCAN+rVV10's value. RPBE, without dispersion, has the same sign as r²SCAN+rVV10.", "zero_point_term_to_add_eV": {"r²SCAN+rVV10": 0.0}}, {"quantity": "desorption energy of what leaves", "definition": "The energy of the products apart less that of the path's end. It includes the surface's relaxation afterwards, and no barrier to it was searched for.", "eV": {"r²SCAN+rVV10": 0.13, "CCSD(T) on a cluster": 0.08, "HSE06-D3(BJ)": 0.1, "rev-vdW-DF2": 0.15, "RPBE": -0.01, "ωB97M-V on a cluster": 0.09}, "agreement": "The slab's 3 methods with dispersion agree on the sign, and span 0.05 eV, or 38% of r²SCAN+rVV10's value.", "zero_point_term_to_add_eV": {"r²SCAN+rVV10": -0.01}}], "notes": ["A separate search over sites and conformers found no product of this equation alone that lies more than 0.05 eV below this path's."], "states": {"about": "All of these are r²SCAN+rVV10's, unless a key names another method. An atom's number is its place in the cell, and a bonded neighbour is any atom within about 1.3 times the sum of the covalent radii, which at a saddle can be a mere contact. Energies count from the surface before the step, with any arriving gas far away. Stiff vibrations are the harmonic ones above 1300 cm⁻¹, of the atoms around the reacting bonds alone. Bader's charges are left out where their basins were doubtful, and on a slab with covalent bonds between like atoms, where their signs can mislead. Löwdin's are on another scale, and are too positive by the electrons that their orbitals miss, as their mean shows. Atoms' moments are Hirshfeld's. A slab's gap and edges are those of the whole thin slab at its k-points, surface states and underside included, so they aren't the material's own. Those points omit Γ, so they can overstate even the slab's gap, and serve only to compare states. Where a molecule has no bound empty level, its LUMO is a state of its box. The dipole is the whole cell's, and is positive where its positive end is on top.", "in_order": [{"state": "the surface before the step", "is": "a minimum", "bonded_neighbours_Å": {"Si46": "Si37 2.33, Si45 2.33, Si43 2.33"}, "loewdin_charges_e": {"Si46": 0.08, "mean of all atoms": 0.05}, "moments_muB": {"cell": 1.0, "Si46": 0.61}, "gap_eV": {"r²SCAN+rVV10": 1.17, "HSE06-D3(BJ)": 1.58}, "band_edges_from_the_vacuum_eV": {"r²SCAN+rVV10": {"highest_filled": -6.63, "lowest_empty": -5.46}, "HSE06-D3(BJ)": {"highest_filled": -6.99, "lowest_empty": -5.41}}, "dipole_e_Å": -1.08}, {"state": "the arriving gas", "is": "a molecule of NOF", "lengths_Å": {"F72–N73": 1.54}, "stiff_vibrations_per_cm": [1940], "bonded_neighbours_Å": {"F72": "N73 1.54", "N73": "O74 1.13, F72 1.54"}, "loewdin_charges_e": {"F72": -0.3, "N73": 0.47, "mean of all atoms": 0.07}, "homo_lumo_gap_eV": {"r²SCAN+rVV10": 4.05, "HSE06-D3(BJ)": 5.61}}, {"state": "the path's start", "is": "no minimum, but the point from which DFT's free relaxation began, as the potential's search placed it", "energy_eV": -0.18, "lengths_Å": {"Si46–F72": 3.62, "F72–N73": 1.56}}, {"state": "the path's end", "is": "a minimum", "energy_eV": -2.93, "lengths_Å": {"Si46–F72": 1.61, "F72–N73": 2.89}, "stiff_vibrations_per_cm": [1873], "bonded_neighbours_Å": {"Si46": "F72 1.61, Si43 2.34, Si37 2.34, Si45 2.35", "F72": "Si46 1.61", "N73": "O74 1.14"}, "loewdin_charges_e": {"Si46": 0.72, "F72": -0.46, "N73": 0.2, "mean of all atoms": 0.05}, "moments_muB": {"cell": -1.0, "N73": -0.58, "O74": -0.33}, "gap_eV": {"r²SCAN+rVV10": 0.04, "HSE06-D3(BJ)": 0.52}, "dipole_e_Å": -1.01}, {"state": "the surface after the step", "is": "a minimum", "lengths_Å": {"Si46–F72": 1.6}, "bonded_neighbours_Å": {"Si46": "F72 1.60, Si37 2.34, Si45 2.34, Si43 2.35", "F72": "Si46 1.60"}, "loewdin_charges_e": {"Si46": 0.73, "F72": -0.46, "mean of all atoms": 0.05}, "gap_eV": {"r²SCAN+rVV10": 1.29, "HSE06-D3(BJ)": 1.73}, "band_edges_from_the_vacuum_eV": {"r²SCAN+rVV10": {"highest_filled": -6.8, "lowest_empty": -5.51}, "HSE06-D3(BJ)": {"highest_filled": -7.18, "lowest_empty": -5.45}}, "dipole_e_Å": -1.21}, {"state": "the leaving gas", "is": "a molecule of NO", "stiff_vibrations_per_cm": [1958], "bonded_neighbours_Å": {"N73": "O74 1.15"}, "loewdin_charges_e": {"N73": 0.16, "mean of all atoms": 0.08}, "moments_muB": {"molecule": 1.0, "N73": 0.64, "O74": 0.36}, "homo_lumo_gap_eV": {"r²SCAN+rVV10": 1.0, "HSE06-D3(BJ)": 2.81}}]}, "structures": {"about": "Positions in Å of the reacting groups and the atoms that hold them, with the vacuum along +z. The minima and saddles are r²SCAN+rVV10's. The slab is periodic in its plane, so two bonded atoms may be printed a cell apart.", "the path's start": "Si37 5.76 5.54 13.78; Si43 1.92 5.55 13.79; Si45 3.84 2.23 13.78; Si46 3.84 4.44 14.50; F72 3.22 4.03 18.04; N73 4.60 3.31 18.09; O74 4.89 3.09 19.15", "the path's end": "Si37 5.77 5.55 13.77; Si43 1.92 5.55 13.75; Si45 3.85 2.22 13.78; Si46 3.84 4.44 14.52; F72 3.80 4.47 16.13; N73 5.57 3.25 18.06; O74 4.66 2.68 18.43"}, "run_times": ["r²SCAN+rVV10 relaxation, with the learned potential PET-MAD choosing the steps, 5 runs (71 to 72 atoms): 42 to 378 s each on 16 vCPUs (AMD EPYC, Intel Xeon).", "r²SCAN+rVV10 single point, with a search for lower electronic states, 7 runs (71 to 74 atoms): 81 to 876 s each on 16 vCPUs (AMD EPYC, Intel Xeon, Intel Xeon 6975P-C).", "search for the step's paths with the learned potential PET-MAD and D3(BJ) (74 atoms): 347 s on 16 vCPUs (Intel Xeon).", "starts for a second search with the learned potential PET-MAD and D3(BJ) (74 atoms): 145 s on 8 vCPUs (Intel Xeon).", "searches for saddles and their ends with a learned potential, and not DFT (74 atoms): 38 s on one shared H100.", "r²SCAN+rVV10 relaxation of a molecule in the DFT code, with the learned potential PET-MAD choosing the steps, 2 runs (2 to 3 atoms): 26 to 89 s each on 8 vCPUs (AMD EPYC, Intel Xeon).", "r²SCAN+rVV10 single point of a molecule in the DFT code, with a search for lower electronic states, 2 runs (2 to 3 atoms): 22 to 41 s each on 8 vCPUs (AMD EPYC).", "r²SCAN+rVV10 search for saddles and their ends in the DFT code, with the learned potential PET-MAD choosing the steps (74 atoms): 947 s on 16 vCPUs (AMD EPYC).", "search for the lowest product with the learned potential PET-MAD and D3(BJ) (74 atoms): 76 s on 16 vCPUs (Intel Xeon).", "first guesses at the step's saddles with the learned potential PET-MAD and D3(BJ) (74 atoms): 182 s on 16 vCPUs (AMD EPYC).", "relaxations with a learned potential, and not DFT (72 atoms): 12 s on one shared H100.", "checks of the proposed structures with the learned potential PET-MAD and D3(BJ) (74 atoms): 21 s on 8 vCPUs (AMD EPYC).", "rev-vdW-DF2 single point of a molecule in the DFT code, with a search for lower electronic states, 2 runs (2 to 3 atoms): 15 to 234 s each on 8 vCPUs (AMD EPYC, Intel Xeon).", "RPBE single point of a molecule in the DFT code, with a search for lower electronic states, 2 runs (2 to 3 atoms): 7 to 39 s each on 8 vCPUs (AMD EPYC, Intel Xeon).", "HSE06-D3(BJ) single point of a molecule in the DFT code, with a search for lower electronic states, 2 runs (2 to 3 atoms): 16 to 19 s each on 8 vCPUs (AMD EPYC, Intel Xeon).", "rev-vdW-DF2 single point, with a search for lower electronic states (71 atoms): 56 s on 16 vCPUs (AMD EPYC).", "RPBE single point, with a search for lower electronic states (71 atoms): 46 s on 16 vCPUs (AMD EPYC).", "HSE06-D3(BJ) single point, with a search for lower electronic states (71 atoms): 14 s on one H200.", "rev-vdW-DF2 single points on 2 structures in the DFT code, with a search for lower electronic states (74 atoms): 286 s on 16 vCPUs (AMD EPYC).", "RPBE single points on 2 structures in the DFT code, with a search for lower electronic states (74 atoms): 229 s on 16 vCPUs (AMD EPYC).", "HSE06-D3(BJ) single points on 2 structures in the DFT code, with a search for lower electronic states (74 atoms): 54 s on one H100.", "r²SCAN+rVV10 force constants by finite differences in the DFT code, 3 runs (71 to 74 atoms): 300 to 1,532 s each on 16 vCPUs (AMD EPYC).", "r²SCAN+rVV10 force constants by finite differences in the DFT code, 2 runs (2 to 3 atoms): 52 to 102 s each on 8 vCPUs (AMD EPYC, Intel Xeon).", "single points of a molecule or a capped cluster in HSE06-D3(BJ), ωB97M-V, r²SCAN+rVV10, in a triple-zeta basis, in the DFT code, 5 runs (2 to 16 atoms): 3 to 207 s each on 8 vCPUs (AMD EPYC, AMD EPYC 9755, Intel Xeon).", "CCSD(T) of a molecule or a capped cluster in a triple-zeta basis, with MP2 in a quadruple-zeta one, in the DFT code, 4 runs (2 to 14 atoms): 5 to 321 s each on 8 vCPUs (AMD EPYC, AMD EPYC 9755, Intel Xeon).", "CCSD(T) of a molecule or a capped cluster in a triple-zeta basis, with MP2 in a quadruple-zeta one, in the DFT code (16 atoms): 626 s on 16 vCPUs (Intel Xeon)."]}